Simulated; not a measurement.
{"formula": "CrRh2", "space_group": "I4/mmm", "property": "optical response and colour of a metal", "method": {"name": "r²SCAN", "program": "dft", "known_error": "In our tests on 21 metals, its reflectance near 633 nm missed the measured one by 4 percentage points in the median, but by 19 to 28 in copper, TiN and AuAl₂, and in an earlier test by 38 in VN."}, "notes": ["The spectrum is that of independent particles, without local fields or spin–orbit coupling. The free electrons' damping isn't calculated, but taken as 0.1 eV. The transitions between bands are smeared by 0.1 eV, and their lifetimes, which would smooth peaks and dips, are left out.", "A reflectance is a flat surface's at normal incidence, and the colour is that of its mirror reflection in daylight. They and ε are means over polarisations. The film is free-standing and has that mean ε, and the sunlight is AM1.5G. The sphere is far smaller than the wavelength, and a value for a range is a mean over photon energy. The dip is the lowest clear local minimum from 390 to 750 nm, and its place is only rough.", "These are the figures of the magnetic order that is given, and can change much with that order. The plasma energy and colour can be far off if the moments are false.", "The lowest plasmon is taken as the first energy at which ε₁ rises through zero with an ε₂ under 2, or under 5 if that zero is sharp. The strongest peak of energy loss can lie far higher. Over 8 eV ε₁ often grazes zero, so the plasmon can be many eV wide, and another zero could have counted. Its energy hasn't been tested against measurement.", "The remaining notes are on the crystal's structure and ground state.", "r²SCAN puts the magnetic metals Cr, Fe and Co too low in energy beside many of their compounds, so one that has been made can seem unstable, most of all where that element is among its competing phases.", "r²SCAN can give a metal moments that are too large, or that the real one lacks, and can choose the wrong order.", "r²SCAN's large moments on Cr made several metals' volumes over 5% too large in our tests."], "structure": {"cell": {"a": 2.678, "c": 11.309}, "sites": [["Cr", "2a", 0, 0, 0], ["Rh", "4e", 0, 0, 0.3369]], "relaxed_in": "r²SCAN", "starting_structure": "a calculated one from the Alexandria database"}, "values": {"unscreened_plasma_energy_of_free_electrons_eV": 5.34, "polarisation_of_plasmon_and_onset": "across c", "lowest_plasmon_eV": 9.38, "interband_onset_eV": null, "reflectance_percent": {"450 nm": 66, "550 nm": 71, "633 nm": 71, "650 nm": 71}, "permittivity_at_633_nm": {"ε1": -14, "ε2": 38}, "dip_in_reflectance": {"wavelength_nm": 460, "reflectance_percent": 65}, "interband_ε2": {"0.5 eV": 139, "0.75 eV": 89, "1 eV": 70, "1.25 eV": 62, "1.5 eV": 47, "2 eV": 37, "3 eV": 24, "5 eV": 5.9}, "plasmonic_quality_−ε1/ε2_at_633_nm": 0.37, "colour_CIELAB": {"L*": 87, "a*": -1, "b*": 3, "C*": 3}, "sunlight_absorbed_by_an_opaque_piece_percent": 27, "daylight_through_a_10_nm_film_percent": 11, "width_of_hyperbolic_range_eV": null, "absorption_of_a_small_sphere_in_water_um2_per_um3": {"400 to 700 nm": 8.5, "700 to 1350 nm": 2.4}, "mean_interband_ε2_from_800_to_2500_nm": 76}, "ground_state": {"method": "r²SCAN", "program": "dft", "energy_above_hull_meV_per_atom": 38, "magnetic_order": "antiferromagnetic"}, "notes_on_the_results": {"notes": ["The free electrons' plasma energy is 5.34 eV (6.0 across c and 3.7 along c). The plasmon is given for light polarised across c, where the crystal conducts best. With the transitions between bands, the lowest plasmon lies at 9.38 eV, where that polarisation's ε₁ rises through zero and ε₂, with the free electrons' part, is 1.2.", "For light polarised across c, the ε₂ of the transitions between bands is already over 1 at 0.3 eV, the lowest energy that is looked at, so no onset is given. A clear window, in which it stays under 1 just above the plasmon, is looked for only where the plasmon lies under 5 eV.", "At 633 nm, depending on the polarisation, the reflectance runs from 67 to 74%, a contrast of 7 points.", "The absorption of a small sphere of it in water has no strong, clear peak between 0.5 and 5 eV, but rises to 79 μm² per μm³ by 5 eV. The sphere's plasmon needs ε₁ near −3.5 and a small ε₂.", "From 0.61 eV to 0.91 eV, ε₁ is negative for one polarisation and positive for another, and that is the widest of several such stretches. But to count as hyperbolic it has to be larger in size than ε₂ in both, and no such range is 0.05 eV wide. Within that stretch it comes nearest at 0.72 eV, where ε is −78 + 101i across c and 8.4 + 96i along c.", "The order of its spins splits polarisations that the structure makes alike, so its contrast between polarisations and any hyperbolic range may owe something to that order, and aren't given as values."]}, "run_times": {"this_property": ["r²SCAN single point with independent-particle optics (6 atoms, 972 k-points, 106 bands, k·p interpolation between the k-points, spin-polarised): 4.6 min on 4 vCPUs (Intel Xeon)."]}}